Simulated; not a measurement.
{"film": "amorphous Zr₂Al₂O₇", "guest": "La", "charge": "+3", "method": "Plane-wave PAW DFT in our DFT code, at Γ, in fixed periodic cells with one added atom of the guest. Many starts were proposed by a learned potential, and r²SCAN found every structure here, with a cutoff of 330 eV, coarse grids and a held total spin. Energies are single points at those structures, with a free spin and the program's search for lower electronic states, in r²SCAN, r²SCAN+rVV10 and PBEsol at 570 eV, and in HSE06 and DD-PBE0 at 510 eV. (The cutoffs are smooth, and the program's warnings quote their upper ends, 10% higher.) Another method may prefer another site, spin or path than r²SCAN's. DD-PBE0 is PBE0 with 1/ε∞ of exact exchange, here 0.26. A full shell with a wide gap was tested for a magnetic state only in r²SCAN. There is no spin–orbit coupling, and no thermal or zero-point term. A cell's highest filled and lowest empty Kohn–Sham levels are given where they lie at the guest, shifted for its images, which can put them outside the gap.", "cells": "The film is modelled by 6 periodic cells, with no surface, which were chosen from 8 for a low energy and a wide gap. First the learned potential PET-MAD-S 1.6 quenched them from the melt at a median rate of about 60 K/ps, with springs to keep hot anions from pairing. r²SCAN, in an earlier build of our DFT code, then aged each by keeping whichever of over 100 local disturbances lowered it, and r²SCAN+rVV10 relaxed it to zero stress. This record uses 2 of them.", "check_against_measurements": "This film and charge haven't been checked. In the method's main check, which it missed, singly charged ions' barriers in SiO₂ and As₂Se₃ were about a quarter too low. Six looser comparisons were from 56% too low to 31% too high, and four disputed or doubtful measurements were missed by factors of 2 to 9.", "known_errors": "Cells' barriers scatter by a median 21% of their mean. A missed chain leaves a barrier too high, and a missed site too low. Searched twice as hard from another seed, 11 barriers under 2.8 eV moved by a mean of 7% (37% at worst). Higher ones are usually too high: 11 moved by a mean of 12% (39% at worst), mostly downwards. The RPA, at r²SCAN's structures, differed from 113 full shells' barriers by a mean of 4%, and VASP's r²SCAN from 14 barriers by 1%. In cells four times as large, 9 barriers at charge +1 moved by a mean of 1.4%, and 3 other saddles weren't found again. Real films have rarer and deeper traps, and other defects, than a few small cells do.", "film_alone": {"atoms_in_a_cell": {"Al": 20, "O": 70, "Zr": 20}, "density_g_per_cm3": 4.74, "r²SCAN_permittivity_at_Γ_as_a_median_of_three_cells": {"static": 15.85, "optical": 3.91}, "gap_at_Γ_eV": {"r²SCAN": 4.27, "r²SCAN+rVV10": 4.26, "PBEsol": 3.74, "HSE06": 5.4, "DD-PBE0": 6.26}}, "definitions": "A cell's barrier is the highest top on the lowest chain of hops found that takes the guest from its lowest site to a site at least 10 Å away, and counts from the lowest site. The search, in r²SCAN, pulled the guest from the low sites in many directions, ran elastic bands between some of them, converged the saddles that mattered, and relaxed to both sides of each. The other methods were run only at the first site and r²SCAN's one or two highest tops, so they can miss their own highest. It's that atom's own barrier, with no field and no other defect. The charge is the whole cell's, and the barrier has no correction for its images. The film's strain energy is that of its atoms as they stand, with the guest taken away, over the untouched film. Its lasting change compares the last site with the first, each emptied and relaxed. Two of the film's atoms count as bonded up to 0.33 Å over their covalent radii's sum, unless both are Si, Ge, B or P and they share two or more N, O or C neighbours. A bond is listed as broken or made only if their distance also changes by over 0.5 Å, and a metal's contacts with metals, Si or Ge aren't listed.", "this_charge's_mean_energy_over_the_stablest_at_mid-gap_eV": {"r²SCAN": 0.0, "HSE06": 0.0}, "mean_barrier_eV": {"r²SCAN": 6.06, "r²SCAN+rVV10": 6.07, "PBEsol": 5.44, "HSE06": 5.91, "DD-PBE0": 5.95}, "methods_spread_percent_of_r²SCAN's": 10, "methods_agree_on_the_cells'_order": true, "rates": {"about": "log₁₀ of the rate a second of such a move, from each method's mean barrier, with an assumed prefactor of 10¹³ a second, no field, and the film and the charge unchanged. An error of 0.2 eV is 1.5 powers of ten at 400 °C.", "100 °C": {"r²SCAN": -68.8, "r²SCAN+rVV10": -69.0, "PBEsol": -60.5, "HSE06": -66.8, "DD-PBE0": -67.4, "r²SCAN's_slowest_and_fastest_cells": [-88.2, -49.4]}, "400 °C": {"r²SCAN": -32.4, "r²SCAN+rVV10": -32.4, "PBEsol": -27.7, "HSE06": -31.2, "DD-PBE0": -31.5, "r²SCAN's_slowest_and_fastest_cells": [-43.1, -21.6]}}, "by_cell": {"cell 1": {"search": "341 pulls and 14 bands met 108 sites and 24 converged saddles, in 13,211 force calls, of which the last 4,947 gained little or nothing.", "barrier_eV": {"r²SCAN": 4.62, "r²SCAN+rVV10": 4.63, "PBEsol": 4.0, "HSE06": 4.58, "DD-PBE0": 4.62}, "r²SCAN": {"lowest_site": {"film's_bonds_changed": {"broken": {"Al–O": 5, "Zr–O": 13}, "made": {"Al–O": 10, "Zr–O": 14}}, "neighbours_Å": "O 2.28, O 2.30, O 2.51, O 2.53, O 2.64, O 2.64, O 2.67, O 2.96, O 3.25", "guest's_Bader_charge_e": 2.18, "cell's_moment_μB": 0, "film's_strain_energy_eV": 4.95, "atoms_within_3.6_Å_of_the_guest_xyz": "O -1.79 -1.34 0.46; O 1.51 -1.11 -1.33; O -1.75 1.70 0.59; O -0.36 1.79 -1.75; O 0.85 -2.18 1.22; O -2.01 0.02 -1.71; O 0.53 1.51 2.14; O 2.82 0.77 -0.44; Al -2.21 1.79 -1.24; Al 1.82 -2.55 -0.30; O 1.05 3.07 0.26; Al -0.42 2.92 1.53; Zr -1.34 -2.14 2.19; O 0.34 -3.16 -1.18; Al 2.62 0.07 -2.16; Zr 2.58 1.83 1.27; O 0.04 -0.92 3.33; O 1.12 0.16 -3.34; O 2.81 -0.11 2.15"}, "highest_top": {"distance_from_the_lowest_site_Å": 8.0, "film's_bonds_changed_since_then": {"broken": {"Al–O": 7, "Zr–O": 4}, "made": {"Al–O": 7, "Zr–O": 6}}, "neighbours_Å": "O 2.28, O 2.37, O 2.38, O 2.43, O 2.48, O 2.48, O 2.49, O 2.56", "guest's_Bader_charge_e": 2.08, "cell's_moment_μB": 0, "film's_strain_energy_eV": 8.53, "atoms_within_3.6_Å_of_the_guest_xyz": "O -1.23 1.78 0.71; O 0.64 -1.19 1.94; O -1.97 -1.28 0.36; O 1.04 -1.20 -1.84; O 2.47 0.13 0.16; O -1.52 0.00 -1.97; O 0.83 1.61 -1.71; O 1.11 1.66 1.59; Al 2.21 1.89 0.15; Al 0.10 0.12 -2.93; Al -2.16 -1.63 -1.44; Al -2.35 2.02 -0.57; Zr -1.26 -1.71 2.35; Al -0.58 2.35 2.24; Zr 2.52 -0.46 2.19; Zr 2.94 -1.57 -0.90"}, "hops": [{"top_eV": 2.71, "neighbours_at_the_top_Å": "O 2.24, O 2.28, O 2.37, O 2.37, O 2.38, O 2.57", "next_site_eV": 1.83, "neighbours_there_Å": "O 2.22, O 2.27, O 2.32, O 2.39, O 2.47, O 2.60, O 2.86, Zr 3.23", "guest_moves_Å": 2.4, "film's_largest_move_Å": 1.6}, {"top_eV": 2.96, "neighbours_at_the_top_Å": "O 2.25, O 2.28, O 2.33, O 2.48, O 2.53, O 2.54, O 2.70", "next_site_eV": 1.36, "neighbours_there_Å": "O 2.28, O 2.32, O 2.36, O 2.46, O 2.62, O 2.89, O 3.11, O 3.17", "guest_moves_Å": 2.2, "film's_largest_move_Å": 1.4, "lesser_sites_passed": 3}, {"top_eV": 3.93, "neighbours_at_the_top_Å": "O 2.27, O 2.33, O 2.37, O 2.38, O 2.39, O 2.50", "next_site_eV": 3.3, "neighbours_there_Å": "O 2.25, O 2.38, O 2.40, O 2.40, O 2.56, O 2.76, O 2.93, O 2.95, O 3.02", "guest_moves_Å": 5.6, "film's_largest_move_Å": 1.2, "lesser_sites_passed": 3}, {"top_eV": 4.52, "neighbours_at_the_top_Å": "O 2.15, O 2.31, O 2.34, O 2.52, O 2.54, O 2.54, O 2.84, O 3.00", "next_site_eV": 3.23, "neighbours_there_Å": "O 2.23, O 2.31, O 2.33, O 2.45, O 2.54, O 2.58, O 2.77, O 2.90", "guest_moves_Å": 2.3, "film's_largest_move_Å": 1.2, "lesser_sites_passed": 4}, {"top_eV": 4.62, "neighbours_at_the_top_Å": "O 2.28, O 2.37, O 2.38, O 2.43, O 2.48, O 2.48, O 2.49, O 2.56", "next_site_eV": 3.2, "neighbours_there_Å": "O 2.27, O 2.40, O 2.42, O 2.42, O 2.43, O 2.47, O 2.57, O 2.68", "guest_moves_Å": 2.3, "film's_largest_move_Å": 2.2, "lesser_sites_passed": 2}, {"top_eV": 4.52, "neighbours_at_the_top_Å": "O 2.25, O 2.30, O 2.30, O 2.42, O 2.44, O 2.70, O 2.71, O 2.90, O 2.98", "next_site_eV": 3.97, "neighbours_there_Å": "O 2.31, O 2.35, O 2.36, O 2.43, O 2.50, O 2.58, O 2.58, O 2.68, O 3.22", "guest_moves_Å": 2.5, "film's_largest_move_Å": 1.0, "lesser_sites_passed": 5}], "film's_bonds_changed_at_the_end": {"broken": {"Al–O": 11, "Zr–O": 3}, "made": {"Al–O": 10, "Zr–O": 7}}, "lasting_change_in_the_film_eV": 3.2}}, "cell 2": {"search": "6 paths that a learned potential proposed, 408 pulls and 24 bands met 231 sites and 57 converged saddles, in 24,706 force calls, of which the last 9,344 gained little or nothing.", "barrier_eV": {"r²SCAN": 7.49, "r²SCAN+rVV10": 7.52, "PBEsol": 6.89, "HSE06": 7.23, "DD-PBE0": 7.28}, "r²SCAN": {"lowest_site": {"film's_bonds_changed": {"broken": {"Al–O": 12, "Zr–O": 15}, "made": {"Al–O": 13, "Zr–O": 16}}, "neighbours_Å": "O 2.39, O 2.44, O 2.54, O 2.54, O 2.57, O 2.61, O 2.69, O 2.69, O 2.84, O 2.88, O 3.23", "guest's_Bader_charge_e": 2.21, "cell's_moment_μB": 0, "film's_strain_energy_eV": 4.18, "atoms_within_3.6_Å_of_the_guest_xyz": "O -2.06 -0.71 0.97; O -1.96 0.50 -1.36; O 1.73 -1.85 -0.16; O -0.37 -1.10 -2.26; O 2.34 0.80 -0.71; O 0.43 -1.43 2.14; O 1.36 1.24 1.96; O -0.78 -2.56 -0.25; O -1.64 1.82 1.44; O 0.44 1.67 -2.31; Al -0.10 2.30 2.23; Al -1.18 0.43 -2.96; O 0.52 3.14 0.55; Al 3.03 -0.92 -1.01; Al 1.97 -2.18 1.61; Zr -2.31 -1.91 -1.60; Al 2.13 1.14 -2.46; Al 1.11 -0.13 3.29; Al 0.72 -3.34 -0.94"}, "highest_top": {"distance_from_the_lowest_site_Å": 5.2, "film's_bonds_changed_since_then": {"broken": {"Al–O": 8, "Zr–O": 13}, "made": {"Al–O": 6, "Zr–O": 14}}, "neighbours_Å": "O 2.27, O 2.31, O 2.46, O 2.53, O 2.57, O 2.73, O 2.82, O 3.08", "guest's_Bader_charge_e": 2.18, "cell's_moment_μB": 0, "film's_strain_energy_eV": 10.32, "atoms_within_3.6_Å_of_the_guest_xyz": "O -1.88 -0.02 -1.28; O 1.70 1.53 -0.37; O -0.05 0.07 2.45; O -0.72 -2.39 0.38; O 1.48 -1.81 -1.08; O 0.89 0.42 -2.55; O -2.44 0.54 1.31; Al 1.01 2.09 -1.90; O -0.71 2.99 0.09; Zr -2.50 -1.71 0.90; Al 1.16 1.45 2.71; Al 0.64 -3.23 -0.38; O -0.64 -1.89 -2.73; O 3.21 -1.04 0.85; Zr -1.20 0.12 -3.31; O -0.62 2.26 -2.64"}, "hops": [{"top_eV": 3.97, "top_is": "the highest point of a pull or a band, as no saddle converged", "neighbours_at_the_top_Å": "O 2.25, O 2.33, O 2.35, O 2.49, O 2.52, O 2.57, O 2.81, O 2.81, O 2.94", "next_site_eV": 1.23, "neighbours_there_Å": "O 2.44, O 2.45, O 2.47, O 2.54, O 2.55, O 2.55, O 2.59, O 2.59, O 2.74, O 2.74", "guest_moves_Å": 0.3, "film's_largest_move_Å": 1.2, "lesser_sites_passed": 2}, {"top_eV": 5.57, "neighbours_at_the_top_Å": "O 2.27, O 2.33, O 2.36, O 2.38, O 2.50, O 2.71, O 3.20", "next_site_eV": 4.59, "neighbours_there_Å": "O 2.31, O 2.38, O 2.42, O 2.45, O 2.46, O 2.58, O 2.62, O 2.81", "guest_moves_Å": 4.1, "film's_largest_move_Å": 1.4, "lesser_sites_passed": 2}, {"top_eV": 7.49, "neighbours_at_the_top_Å": "O 2.27, O 2.31, O 2.46, O 2.53, O 2.57, O 2.73, O 2.82, O 3.08", "next_site_eV": 6.09, "neighbours_there_Å": "O 2.25, O 2.29, O 2.40, O 2.46, O 2.51, O 2.77, O 2.81, O 2.97, O 3.31", "guest_moves_Å": 3.6, "film's_largest_move_Å": 1.5, "lesser_sites_passed": 1}, {"top_eV": 6.75, "top_is": "the highest point of a pull or a band, as no saddle converged", "neighbours_at_the_top_Å": "O 2.30, O 2.33, O 2.34, O 2.41, O 2.56, O 2.76, O 2.79, O 2.98, O 3.26", "next_site_eV": 5.66, "neighbours_there_Å": "O 2.25, O 2.31, O 2.32, O 2.41, O 2.56, O 2.58, O 2.92, O 3.03", "guest_moves_Å": 1.4, "film's_largest_move_Å": 2.3, "lesser_sites_passed": 2}, {"top_eV": 6.57, "neighbours_at_the_top_Å": "O 2.32, O 2.36, O 2.38, O 2.39, O 2.56, O 2.68, O 2.98, O 3.02, O 3.13, O 3.21", "next_site_eV": 4.46, "neighbours_there_Å": "O 2.26, O 2.33, O 2.45, O 2.47, O 2.56, O 2.69, O 2.73, O 3.10, O 3.14", "guest_moves_Å": 3.4, "film's_largest_move_Å": 1.5, "lesser_sites_passed": 2}, {"top_eV": 6.83, "top_is": "the highest point of a pull or a band, as no saddle converged", "neighbours_at_the_top_Å": "O 2.09, O 2.28, O 2.35, O 2.51, O 2.84, O 2.88, O 2.90, O 3.02, O 3.15", "next_site_eV": 2.61, "neighbours_there_Å": "O 2.15, O 2.37, O 2.42, O 2.52, O 2.62, O 2.63, O 2.85, O 3.03, O 3.16", "guest_moves_Å": 1.3, "film's_largest_move_Å": 1.7, "lesser_sites_passed": 1}], "film's_bonds_changed_at_the_end": {"broken": {"Al–O": 19, "Zr–O": 21}, "made": {"Al–O": 19, "Zr–O": 17}}, "lasting_change_in_the_film_eV": 2.54}}}, "doubts": ["Some of these results are doubtful; see the notes after them."], "notes_on_the_results": {"doubts": ["In cell 1 the guest leaves the film damaged, so a lower way probably exists, which may be a collective one.", "In cell 2 the guest leaves the film damaged, so a lower way probably exists, which may be a collective one."]}, "run_times": ["further relaxations at one charge, in r²SCAN at the searches' cutoff, in our DFT code, 2 runs (111 atoms): 1,835 to 2,714 s each on 8 vCPUs (Intel Xeon).", "a stretch of the search for hops, in r²SCAN at the searches' cutoff, in our DFT code, 7 runs (111 atoms): 2,766 to 8,201 s each on 16 vCPUs (AMD EPYC, AMD EPYC 9755, Intel Xeon).", "searches for saddles and their ends with a learned potential, and not DFT, 4 runs (111 atoms): 553 to 1,027 s each on one shared H100.", "single points in r²SCAN, with the search for lower states, in our DFT code, 8 runs (110 to 111 atoms): 140 to 403 s each on 8 vCPUs (AMD EPYC, AMD EPYC 9755, Intel Xeon).", "single points in r²SCAN, then r²SCAN+rVV10, then PBEsol, with the search for lower states, in our DFT code, 5 runs (111 atoms): 82 to 166 s each on 8 vCPUs (AMD EPYC, AMD EPYC 9755, Intel Xeon).", "single points in HSE06, then DD-PBE0, with the search for lower states, in our DFT code, 5 runs (111 atoms): 16 to 51 s each on one H100.", "relaxations of the film with the guest taken out, in r²SCAN at the searches' cutoff, in our DFT code, 2 runs (110 atoms): 269 to 578 s each on 4 vCPUs (AMD EPYC, AMD EPYC 9755).", "saddles from proposed paths, in r²SCAN at the searches' cutoff, in our DFT code (111 atoms): 12,273 s on 8 vCPUs (Intel Xeon).", "a stretch of the search for hops, in r²SCAN at the searches' cutoff, in our DFT code (111 atoms): 919 s on one H100.", "bands that could complete a lower chain, in r²SCAN at the searches' cutoff, in our DFT code (111 atoms): 31 s on one H100."]}